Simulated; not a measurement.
{"series": "Ions by the loss of X from Pt(O)X2, in the gas", "what_changes": "the ligand X", "about": "These values are gathered from the members' own records, and the series may have further members that aren't given here. A pair of members is compared in the methods that have both. The methods disagree on it if two put it in opposite orders, each by more than any stated margin, and it's otherwise too close to tell if one is within that margin. Signs are counted likewise. A percentage is null where the mean size is within the margin. Agreement between methods doesn't show that they're right.", "quantities": [{"quantity": "the threshold at 0 K of dissociative attachment, with the electron on what is lost, in eV", "methods_and_checks": ["A threshold is the least energy that an electron has to bring for the parts at rest, with no barrier or resonance calculated, and a negative one means that the step gives out energy. Single points in PySCF, in a triple-zeta basis with diffuse functions (quadruple zeta for CCSD(T)), on ωB97X-D3(BJ) structures, with a shared spin–orbit shift and, unless the value is vertical, zero-point energy. A member may never have been made. Each ion has the lowest form that any start reached. Other isomers weren't searched for, and may lie lower. Thresholds of attachment aren't checked against measurements."], "members": [{"member": "e⁻ + PtOF2 → PtOF + F⁻ (X = F)", "note": "The methods disagree on the spin of PtOF: the doublet is lower in r²SCAN-D4, by up to 0.22 eV. The relaxed PtOF is taken as the quartet in every method.", "ωB97M-V": -0.81, "PBE0-D3(BJ)": -0.62, "r²SCAN-D4": -0.23, "B2GP-PLYP-D3(BJ)": -0.78, "CCSD(T)": -0.68}, {"member": "e⁻ + PtOCl2 → PtOCl + Cl⁻ (X = Cl)", "note": "The methods disagree on the spin of PtOCl2: the singlet is lower in B2GP-PLYP-D3(BJ), by up to 0.18 eV. The relaxed PtOCl2 is taken as the triplet in every method. The methods disagree on the spin of PtOCl: the quartet is lower in ωB97M-V, by up to 0.03 eV. The relaxed PtOCl is taken as the doublet in every method. Its own record has more doubts.", "ωB97M-V": -1.51, "PBE0-D3(BJ)": -1.3, "r²SCAN-D4": -1.24, "B2GP-PLYP-D3(BJ)": -1.32, "CCSD(T)": -1.56}, {"member": "e⁻ + PtOBr2 → PtOBr + Br⁻ (X = Br)", "note": "The methods disagree on the spin of PtOBr2: the singlet is lower in B2GP-PLYP-D3(BJ), by up to 0.18 eV. The relaxed PtOBr2 is taken as the triplet in every method. The methods disagree on the spin of PtOBr: the quartet is lower in ωB97M-V, by up to 0.02 eV. The relaxed PtOBr is taken as the doublet in every method. Its own record has more doubts.", "ωB97M-V": -1.61, "PBE0-D3(BJ)": -1.39, "r²SCAN-D4": -1.33, "B2GP-PLYP-D3(BJ)": -1.36, "CCSD(T)": -1.64}, {"member": "e⁻ + PtO(OH)2 → PtO(OH) + OH⁻ (X = OH, hydroxo)", "note": "In the reference determinant of CCSD(T), PtO(OH) is a mixture of spins (⟨S²⟩ is 0.99, against 0.75 for a pure doublet), which makes CCSD(T) and B2GP-PLYP-D3(BJ) less sure.", "ωB97M-V": 0.48, "PBE0-D3(BJ)": 0.63, "r²SCAN-D4": 0.71, "B2GP-PLYP-D3(BJ)": 0.91, "CCSD(T)": 0.49}], "agreement": {"margin": 0.05, "all methods": {"on_each_member's_sign": {"agree": 4, "disagree": 0}, "on_each_pair's_order": {"agree": 5, "disagree": 0, "too_close_to_tell": 1}}, "PBE0-D3(BJ) against ωB97M-V": {"on_each_member's_sign": {"agree": 4, "disagree": 0}, "on_each_pair's_order": {"agree": 6, "disagree": 0}, "mean_difference": 0.193, "mean_absolute_difference_as_percent_of_the_mean_size": 17.5, "mean_absolute_difference_in_changes_between_members_as_percent_of_their_mean_size": 3.3}, "r²SCAN-D4 against ωB97M-V": {"on_each_member's_sign": {"agree": 4, "disagree": 0}, "on_each_pair's_order": {"agree": 6, "disagree": 0}, "mean_difference": 0.34, "mean_absolute_difference_as_percent_of_the_mean_size": 30.8, "mean_absolute_difference_in_changes_between_members_as_percent_of_their_mean_size": 15.2}, "B2GP-PLYP-D3(BJ) against ωB97M-V": {"on_each_member's_sign": {"agree": 4, "disagree": 0}, "on_each_pair's_order": {"agree": 5, "disagree": 0, "too_close_to_tell": 1}, "mean_difference": 0.225, "mean_absolute_difference_as_percent_of_the_mean_size": 20.4, "mean_absolute_difference_in_changes_between_members_as_percent_of_their_mean_size": 18.1}, "CCSD(T) against ωB97M-V": {"on_each_member's_sign": {"agree": 4, "disagree": 0}, "on_each_pair's_order": {"agree": 6, "disagree": 0}, "mean_difference": 0.015, "mean_absolute_difference_as_percent_of_the_mean_size": 5.0, "mean_absolute_difference_in_changes_between_members_as_percent_of_their_mean_size": 8.3}}}, {"quantity": "the threshold at 0 K of dissociative ionisation, in eV", "methods_and_checks": ["A threshold is the least energy that an electron has to bring for the parts at rest, with no barrier or resonance calculated, and a negative one means that the step gives out energy. Single points in PySCF, in a triple-zeta basis with diffuse functions (quadruple zeta for CCSD(T)), on ωB97X-D3(BJ) structures, with a shared spin–orbit shift and, unless the value is vertical, zero-point energy. A member may never have been made. Each ion has the lowest form that any start reached. Other isomers weren't searched for, and may lie lower. The check that follows covers only the members that are marked as within it. On 16 measured thresholds of dissociative ionisation (of halomethanes, three hydrides and three carbonyls), ωB97M-V is off by a mean of 0.25 eV (2.1%), which passes the limit of 3% that was set beforehand, as do its trends."], "members": [{"member": "e⁻ + PtOF2 → PtOF⁺ + F + 2 e⁻ (X = F)", "note": "In the reference determinant of CCSD(T), PtOF⁺ is a mixture of spins (⟨S²⟩ is 2.18, against 2.00 for a pure triplet), which makes CCSD(T) and B2GP-PLYP-D3(BJ) less sure.", "ωB97M-V": 13.53, "PBE0-D3(BJ)": 13.53, "r²SCAN-D4": 13.75, "B2GP-PLYP-D3(BJ)": 13.74, "CCSD(T)": 13.5}, {"member": "e⁻ + PtOCl2 → PtOCl⁺ + Cl + 2 e⁻ (X = Cl)", "note": "The methods disagree on the spin of PtOCl2: the singlet is lower in B2GP-PLYP-D3(BJ), by up to 0.18 eV. The relaxed PtOCl2 is taken as the triplet in every method.", "ωB97M-V": 12.61, "PBE0-D3(BJ)": 12.66, "r²SCAN-D4": 12.77, "B2GP-PLYP-D3(BJ)": 12.62, "CCSD(T)": 12.56}, {"member": "e⁻ + PtOBr2 → PtOBr⁺ + Br + 2 e⁻ (X = Br)", "note": "The methods disagree on the spin of PtOBr2: the singlet is lower in B2GP-PLYP-D3(BJ), by up to 0.18 eV. The relaxed PtOBr2 is taken as the triplet in every method.", "ωB97M-V": 11.83, "PBE0-D3(BJ)": 11.97, "r²SCAN-D4": 12.08, "B2GP-PLYP-D3(BJ)": 11.95, "CCSD(T)": 11.84}, {"member": "e⁻ + PtO(OH)2 → PtO(OH)⁺ + OH + 2 e⁻ (X = OH, hydroxo)", "note": "ωB97M-V is 0.39 eV from CCSD(T) for this value, so the main value is unsure.", "ωB97M-V": 12.14, "PBE0-D3(BJ)": 12.1, "r²SCAN-D4": 12.04, "B2GP-PLYP-D3(BJ)": 11.7, "CCSD(T)": 11.75}], "agreement": {"margin": 0.05, "all methods": {"on_each_member's_sign": {"agree": 4, "disagree": 0}, "on_each_pair's_order": {"agree": 5, "disagree": 1}}, "PBE0-D3(BJ) against ωB97M-V": {"on_each_member's_sign": {"agree": 4, "disagree": 0}, "on_each_pair's_order": {"agree": 6, "disagree": 0}, "mean_difference": 0.0375, "mean_absolute_difference_as_percent_of_the_mean_size": 0.5, "mean_absolute_difference_in_changes_between_members_as_percent_of_their_mean_size": 10.6}, "r²SCAN-D4 against ωB97M-V": {"on_each_member's_sign": {"agree": 4, "disagree": 0}, "on_each_pair's_order": {"agree": 5, "disagree": 0, "too_close_to_tell": 1}, "mean_difference": 0.132, "mean_absolute_difference_as_percent_of_the_mean_size": 1.5, "mean_absolute_difference_in_changes_between_members_as_percent_of_their_mean_size": 19.9}, "B2GP-PLYP-D3(BJ) against ωB97M-V": {"on_each_member's_sign": {"agree": 4, "disagree": 0}, "on_each_pair's_order": {"agree": 5, "disagree": 1}, "mean_difference": -0.025, "mean_absolute_difference_as_percent_of_the_mean_size": 1.6, "mean_absolute_difference_in_changes_between_members_as_percent_of_their_mean_size": 37.0}, "CCSD(T) against ωB97M-V": {"on_each_member's_sign": {"agree": 4, "disagree": 0}, "on_each_pair's_order": {"agree": 5, "disagree": 1}, "mean_difference": -0.115, "mean_absolute_difference_as_percent_of_the_mean_size": 1.0, "mean_absolute_difference_in_changes_between_members_as_percent_of_their_mean_size": 21.9}}}, {"quantity": "the threshold at 0 K of dissociative attachment, with the electron on what remains, in eV", "methods_and_checks": ["A threshold is the least energy that an electron has to bring for the parts at rest, with no barrier or resonance calculated, and a negative one means that the step gives out energy. Single points in PySCF, in a triple-zeta basis with diffuse functions (quadruple zeta for CCSD(T)), on ωB97X-D3(BJ) structures, with a shared spin–orbit shift and, unless the value is vertical, zero-point energy. A member may never have been made. Each ion has the lowest form that any start reached. Other isomers weren't searched for, and may lie lower. Thresholds of attachment aren't checked against measurements."], "members": [{"member": "e⁻ + PtOF2 → PtOF⁻ + F (X = F)", "ωB97M-V": -0.95, "PBE0-D3(BJ)": -0.87, "r²SCAN-D4": -0.58, "B2GP-PLYP-D3(BJ)": -1.17, "CCSD(T)": -1.04}, {"member": "e⁻ + PtOCl2 → PtOCl⁻ + Cl (X = Cl)", "note": "The methods disagree on the spin of PtOCl2: the singlet is lower in B2GP-PLYP-D3(BJ), by up to 0.18 eV. The relaxed PtOCl2 is taken as the triplet in every method.", "ωB97M-V": -1.49, "PBE0-D3(BJ)": -1.26, "r²SCAN-D4": -1.05, "B2GP-PLYP-D3(BJ)": -1.57, "CCSD(T)": -1.56}, {"member": "e⁻ + PtOBr2 → PtOBr⁻ + Br (X = Br)", "note": "The methods disagree on the spin of PtOBr2: the singlet is lower in B2GP-PLYP-D3(BJ), by up to 0.18 eV. The relaxed PtOBr2 is taken as the triplet in every method.", "ωB97M-V": -1.96, "PBE0-D3(BJ)": -1.6, "r²SCAN-D4": -1.38, "B2GP-PLYP-D3(BJ)": -1.86, "CCSD(T)": -1.92}, {"member": "e⁻ + PtO(OH)2 → PtO(OH)⁻ + OH (X = OH, hydroxo)", "ωB97M-V": -0.69, "PBE0-D3(BJ)": -0.59, "r²SCAN-D4": -0.35, "B2GP-PLYP-D3(BJ)": -0.33, "CCSD(T)": -0.52}], "agreement": {"margin": 0.05, "all methods": {"on_each_member's_sign": {"agree": 4, "disagree": 0}, "on_each_pair's_order": {"agree": 6, "disagree": 0}}, "PBE0-D3(BJ) against ωB97M-V": {"on_each_member's_sign": {"agree": 4, "disagree": 0}, "on_each_pair's_order": {"agree": 6, "disagree": 0}, "mean_difference": 0.192, "mean_absolute_difference_as_percent_of_the_mean_size": 15.1, "mean_absolute_difference_in_changes_between_members_as_percent_of_their_mean_size": 22.3}, "r²SCAN-D4 against ωB97M-V": {"on_each_member's_sign": {"agree": 4, "disagree": 0}, "on_each_pair's_order": {"agree": 6, "disagree": 0}, "mean_difference": 0.432, "mean_absolute_difference_as_percent_of_the_mean_size": 34.0, "mean_absolute_difference_in_changes_between_members_as_percent_of_their_mean_size": 18.2}, "B2GP-PLYP-D3(BJ) against ωB97M-V": {"on_each_member's_sign": {"agree": 4, "disagree": 0}, "on_each_pair's_order": {"agree": 6, "disagree": 0}, "mean_difference": 0.04, "mean_absolute_difference_as_percent_of_the_mean_size": 14.9, "mean_absolute_difference_in_changes_between_members_as_percent_of_their_mean_size": 44.1}, "CCSD(T) against ωB97M-V": {"on_each_member's_sign": {"agree": 4, "disagree": 0}, "on_each_pair's_order": {"agree": 6, "disagree": 0}, "mean_difference": 0.0125, "mean_absolute_difference_as_percent_of_the_mean_size": 7.3, "mean_absolute_difference_in_changes_between_members_as_percent_of_their_mean_size": 20.5}}}]}